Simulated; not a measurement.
{"formula": "InTeS", "space_group": "Cmcm", "property": "Seebeck coefficient against doping and temperature", "of": {"carriers": "holes"}, "method": {"name": "Boltzmann equation at a constant relaxation time, on HSE06's bands with spin–orbit coupling, as our own script fitted them to its levels and r²SCAN's", "program": "The DFT code and BoltzTraP2 26.3.1", "known_error": "In our tests on five undoped semimetals at 300 K, it had the wrong sign in two, and missed the measured coefficients by 8 to 79 μV/K, while it gave another, Fe₂VAl, a false gap of about 1 eV. In later tests with the DFT code on ScAs and WSi₂, whose bands overlap by over 1 eV, it had the right signs, and missed their small coefficients by up to 7 μV/K. Our only test on a doped crystal whose bands overlap by over 0.1 eV in r²SCAN was Cu₃SbSe₄, which is really a semiconductor, and there it missed measured coefficients by up to 370 μV/K."}, "notes": ["Each mass is that of one parabolic band with as many holes and the same conductivity or Seebeck coefficient. Those are of the holes alone, and count the undoped crystal's own among them.", "While one sign of carrier conducts, the coefficient depends on how the relaxation time changes with energy, and not on its length. The second set of values has scattering in proportion to the density of states, which in doped crystals missed measurements by more, nearly always falling short, and sometimes had the wrong sign. Among undoped semimetals it had the measured sign in CoSi, NbP, NbAs, TaAs and ScAs, but on r²SCAN's bands not in Fe₂VAl.", "Doping only moves the Fermi level in the static crystal's bands, which is crude at 10²¹ per cm³. Phonon drag and polarons are left out, and whether the crystal can be so doped or so heated isn't calculated."], "caution": "Some of these results are doubtful; see the notes after them.", "values": {"seebeck_coefficient_microvolt_per_K": null}, "structure": {"cell": {"a": 3.977, "b": 14.038, "c": 5.622}, "sites": [["In", "4c", 0, 0.1796, 0.25], ["Te", "4c", 0, 0.522, 0.25], ["S", "4c", 0, 0.7992, 0.25]], "relaxed_in": "r²SCAN+rVV10", "starting_structure": "a calculated one from the Alexandria database"}, "ground_state": {"method": "r²SCAN+rVV10", "program": "dft", "energy_above_hull_meV_per_atom": 84, "magnetic_order": "none"}, "notes_on_the_results": {"notes": ["The interpolation misses further points by about 20 meV, which is more than our check allows. So the figures are only a guide, and aren't counted as this crystal's values.", "The bands are r²SCAN's, corrected by a fit to HSE06's own levels at 93 k-points. Near the edges the fit misses a point that is left out of it by about 28 meV, on average.", "The bands have an overlap of 0.76 eV, against an overlap of 0.79 eV in r²SCAN with spin–orbit coupling. A narrow gap or an overlap can change much with the method, and these results with it.", "Within 0.3 eV of their top, the valence bands have maxima at a point near k = (0, 0.52, 0) (2 valleys), at Γ (one valley, 0.02 eV lower), at a point near k = (0.46, 0.12, 0.5) (4 valleys, 0.04 eV lower), at a point near k = (0.39, 0.01, 0.5) (2 valleys, shared by 2 bands, 0.06 eV lower) and further off at other points. Here k is in the reciprocal axes of the conventional cell. Valleys with a barrier of under 15 meV between them count as one.", "BoltzTraP2 interpolated the bands from 766 k-points that symmetry leaves distinct, and misses further points in and around the overlap by about 20 meV.", "If the real crystal has a gap, even HSE06 may leave it too narrow or closed, since the structure was relaxed without one, which can move the bonds that set it.", "The undoped crystal's own electrons and holes change the coefficient by 10 μV/K or more up to 10²⁰ per cm³ at 300 K, up to 10²¹ at 600 K and up to 10²¹ at 900 K, and the second set's often at heavier doping and lower temperature too. Those values hang on the overlap, and on giving electrons and holes the same relaxation time.", "The undoped values hang on the overlap, and the coefficient above all on the assumption that electrons and holes have the same relaxation time.", "The values without an axis are for grains of all orientations side by side. It can conduct under 5% as well along b as it does at best, so the coefficient there is of little use, and a few carriers of the other sign can set it.", "The highest power factor is sought among the dopings of 10¹⁷ to 10²¹ per cm³ that give the coefficient the carriers' own sign, and leave the Fermi level within 0.5 eV of the overlap. At 300 and 600 K it is still rising at one of those limits. At 300, 600 and 900 K its coefficient is under 100 μV/K in size, so the carriers' own conduction of heat would leave a poor thermoelectric."]}, "run_times": {"this_property": ["r²SCAN single point, 2 runs (6 atoms): 6 s (72 k-points) and 14 s (560 k-points) on 4 vCPUs (AMD EPYC).", "r²SCAN single point with band energies (6 atoms, 320 k-points, bands at 235 k-points): 10 s on 16 vCPUs (AMD EPYC).", "r²SCAN+SOC single point with band energies, 11 runs (6 atoms, 360 k-points): from 7 s (bands at 4 k-points) to 41 s (bands at 140 k-points) on 16 vCPUs, summing to 3.9 min.", "Gaussian-process model of a hybrid's correction to the bands, 5 runs: 1 s each on 4 vCPUs (AMD EPYC), summing to 5 s.", "HSE06+SOC single point with band energies, 4 runs (6 atoms, 36 k-points, light settings): from 50 s (bands at 24 k-points) to 2.1 min (bands at 19 k-points) on 16 vCPUs, summing to 4.8 min.", "BoltzTraP2, band interpolation and Boltzmann transport (6 atoms, 6 bands, 766 irreducible k-points): 21 s on 4 vCPUs (AMD EPYC).", "BoltzTraP2, band interpolation and search for valleys (6 atoms, 6 bands, 766 irreducible k-points): 18 s on 4 vCPUs (AMD EPYC).", "Together these used 2.4 vCPU-hours."]}}